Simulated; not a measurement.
{"formula": "RbHgSbCl6", "space_group": "P312", "property": "spin–orbit splittings at the band edges", "method": {"name": "r²SCAN with spin–orbit coupling", "program": "dft", "known_error": "In our tests on 11 semiconductors with no atom heavier than tellurium, r²SCAN's split-off energies were typically 5% under the measured ones (in Carrier and Wei, arXiv:cond-mat/0403409), while its gaps are usually too narrow, and its spin splittings have had only one test against measurement (Sakano et al., arXiv:1205.3005)."}, "notes": ["The bands, and so the gap, were made self-consistent with spin–orbit coupling, with no atom moved.", "Coordinates of k are in the reciprocal axes of the conventional cell.", "The remaining notes are on the crystal's structure and ground state.", "The gap of a halide in r²SCAN+rVV10 is typically 25 to 35% too narrow, by our tests."], "values": {"r²SCAN_gap_without_the_coupling_eV": 2.71, "r²SCAN_gap_with_the_coupling_eV": 2.7, "valence_top_at": "near k = (0.04, 0.04, 0.5)", "conduction_bottom_at": "Γ", "valence_spin_splitting_meV": 4, "valence_spin_splitting_coefficient_α_eV_Å": "under 0.05", "conduction_spin_splitting_meV": 0, "conduction_spin_splitting_coefficient_α_eV_Å": "under 0.05"}, "structure": {"cell": {"a": 6.952, "c": 6.894}, "sites": [["Rb", "1a", 0, 0, 0], ["Hg", "1d", "1/3", "2/3", 0.5], ["Sb", "1f", "2/3", "1/3", 0.5], ["Cl", "6l", 0.377, 0.0013, 0.2762]], "relaxed_in": "r²SCAN+rVV10", "starting_structure": "a calculated one from the Alexandria database"}, "ground_state": {"method": "r²SCAN+rVV10", "program": "dft", "energy_above_hull_meV_per_atom": 61, "magnetic_order": "none"}, "notes_on_the_results": {"notes": ["Without the coupling, neither edge is a threefold level that lies clear of the other bands, so no split-off energy is given.", "Spins at the valence edge: the band's two branches lie 4.5 meV apart. The edge lies 0.075 Å⁻¹ from A, where time reversal makes them meet, and 1.1 meV higher than the band there. Near A they have no splitting that is linear in k, or one with a coefficient under 0.05 eV Å. The fit gives about 0.030, which is too small to be resolved here.", "Spins at the conduction edge: the band's two branches lie within 1 meV of each other. Near Γ they have no splitting that is linear in k, or one with a coefficient under 0.05 eV Å."]}, "run_times": {"this_property": ["r²SCAN single point, 2 runs (9 atoms): 8 s (4×4×4 k-mesh) and 12 s (150 k-points) on 4 vCPUs (Intel Xeon).", "r²SCAN single point with band energies, 2 runs (9 atoms, 4×4×4 k-mesh): 16 s (bands at 12 k-points) and 22 s (bands at 34 k-points) on 4 vCPUs (Intel Xeon).", "r²SCAN+SOC single point with band energies (9 atoms, 4×4×4 k-mesh, with a search for the band edges over many further k-points): 31 s on 16 vCPUs (Intel Xeon).", "Together these used 12 vCPU-minutes."]}}